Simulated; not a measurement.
{"material": "amorphous As₁₆In₈Te₇₆", "nominal_atomic_percent": {"As": 16.0, "In": 8.0, "Te": 76.0}, "how_its_cells_were_made": "A learned potential (a NEP) cooled 6 melts of about 100 atoms (starting temperature 1200 K) at 0.7 K/ps, under 0.3 GPa, and another, PET-MAD, annealed them. VASP, in r²SCAN+rVV10 without spin, then relaxed each glass's atoms and volume at 0 K. The melts were cooled under a load, which was chosen to bring six trial glasses near their measured densities. So fast a quench leaves more disorder than a real glass has, and the composition may really crystallise or unmix.", "cell": "Number 3 of 6. One cell's values scatter about the glass's.", "atoms_in_the_cell": {"As": 16, "In": 8, "Te": 76}, "structure": {"method": "A learned potential's quench, last relaxed in r²SCAN+rVV10 by our DFT code.", "cubic_cell_side_angstrom": 15.232, "positions_angstrom": {"As": [[0.11, 14.03, 2.61], [4.08, 9.27, 14.11], [2.42, 12.15, 5.41], [9.37, 1.24, 4.36], [3.44, 14.49, 1.29], [14.39, 10.18, 5.14], [7.73, 1.01, 10.76], [3.99, 12.75, 13.91], [15.19, 12.48, 5.6], [14.5, 6.26, 9.99], [5.85, 11.46, 4.82], [14.93, 12.28, 8.06], [10.89, 12.32, 13.2], [3.12, 13.98, 11.95], [5.31, 10.98, 12.74], [8.93, 7.67, 11.1]], "In": [[0.54, 6.37, 3.12], [0.35, 4.64, 13.58], [6.49, 12.5, 9.44], [11.68, 3.9, 12.04], [4.74, 5.83, 6.18], [12.94, 4.51, 1.14], [12.16, 13.25, 5.28], [7.77, 9.23, 6.95]], "Te": [[10.68, 7.1, 9.18], [2.87, 1.16, 13.12], [12.7, 11.03, 3.23], [4.86, 0.98, 15.04], [2.65, 0.76, 3.28], [14.95, 0.59, 11.49], [0.64, 4.0, 6.81], [13.15, 4.84, 8.18], [2.09, 11.0, 14.53], [8.23, 10.49, 4.34], [4.77, 1.96, 7.72], [5.55, 4.62, 2.35], [4.84, 10.75, 2.44], [12.14, 4.56, 4.95], [6.76, 1.44, 3.93], [1.03, 8.31, 1.1], [6.76, 7.49, 14.53], [2.2, 11.58, 2.84], [6.52, 14.13, 7.16], [13.29, 0.3, 3.59], [1.06, 6.8, 7.2], [13.44, 6.98, 4.71], [7.01, 5.02, 4.66], [10.33, 0.35, 11.1], [9.24, 6.88, 6.77], [3.24, 3.38, 5.78], [2.99, 7.36, 4.31], [10.52, 4.34, 2.66], [3.44, 14.57, 5.5], [7.98, 14.38, 0.56], [5.05, 3.47, 9.95], [12.04, 2.65, 9.59], [12.35, 12.56, 11.02], [6.32, 14.14, 2.8], [12.6, 7.23, 0.56], [1.96, 13.58, 8.7], [12.28, 10.58, 6.62], [7.04, 5.08, 8.57], [6.79, 14.03, 11.79], [6.64, 7.54, 9.79], [5.04, 9.63, 6.59], [9.35, 13.79, 4.62], [0.13, 3.72, 2.34], [13.04, 9.89, 10.72], [8.82, 10.29, 11.4], [3.14, 7.53, 12.42], [14.13, 12.13, 1.14], [2.49, 4.36, 0.09], [10.0, 10.15, 1.01], [4.39, 5.25, 13.37], [9.22, 6.19, 14.73], [12.2, 14.24, 14.54], [9.18, 14.78, 7.98], [11.86, 10.01, 14.1], [0.97, 15.07, 0.31], [0.93, 4.42, 10.85], [0.55, 9.66, 10.8], [7.42, 2.38, 13.04], [12.58, 6.56, 11.85], [10.11, 0.77, 13.86], [3.45, 6.72, 8.54], [8.87, 4.53, 12.07], [4.82, 7.27, 2.17], [14.66, 0.92, 6.13], [1.12, 0.94, 8.98], [9.96, 7.24, 2.11], [7.73, 10.2, 14.57], [14.89, 7.42, 14.08], [4.5, 10.71, 10.26], [0.54, 13.29, 12.05], [10.45, 13.93, 1.95], [9.44, 2.06, 6.86], [1.2, 10.02, 8.14], [9.02, 11.16, 8.7], [13.37, 2.87, 14.1], [12.91, 14.69, 7.67]]}}, "density": {"method": "The volume that VASP's r²SCAN+rVV10 gave after the learned potential's quench.", "known_error": "It was about 4% under the measured density in 32 chalcogenide glasses and films.", "g_per_cm3": 5.55}, "thermal_conductivity": {"method": "Calculated by the harmonic theory of Allen and Feldman, in r²SCAN+rVV10 without spin, by our plane-wave PAW DFT code. That relaxed the cell's atoms again at its volume, to 0.003 eV/Å, and found its force constants by perturbation theory, at 300 eV and Γ. They were interpolated to 4×4×4 wavevectors, with the long-ranged forces of the Born charges. A mode's diffusivity sums its couplings to the others by the heat flux, and we gave that sum's delta function a Gaussian's standard deviation of 0.27 meV, which is four spacings of the lower half of the modes. The modes have Bose–Einstein statistics, and the structure is frozen at every temperature. Anharmonicity, the long free paths of sound waves, any electrons' heat and a film's interfaces are left out.", "known_error": "It usually reads low, and it failed its check on changes. For about 35 chalcogenide glasses and films at room temperature, it gave a median of about 0.75 of the measured value, and 0.6 to 1.15 for eight in ten. Most bulk selenides read about 0.7, as did Ge₂Sb₂Te₅, the best-measured film, while one laboratory's films and two Te-rich glasses mostly read high. It followed the changes among bulk Ge–Ga–Se glasses, but among like tellurides it did worse than assuming none. Other temperatures are unchecked, and many such glasses soften or crystallise below 600 K.", "at_300_k_w_per_m_k": 0.119, "along_x_y_and_z_at_300_k_w_per_m_k": [0.116, 0.107, 0.133], "by_temperature_w_per_m_k": {"100 K": 0.112, "150 K": 0.116, "200 K": 0.118, "250 K": 0.118, "300 K": 0.119, "400 K": 0.119, "500 K": 0.119, "600 K": 0.119}}, "dielectric_response": {"method": "Perturbation theory in r²SCAN+rVV10 by our DFT code, on one shifted k-point, with the ions' part from the harmonic modes at Γ. One soft mode can dominate that part in a cell.", "known_error": "These weren't checked against measurements, and defect levels in a quenched cell's gap can inflate them. In 99 chalcogenide cells the electronic constant was a median 6% above that of a method in VASP, and the static one 9%. In this cell, the program warned that the k-points may be too few for this response.", "electronic_dielectric_constant": 15.8, "static_dielectric_constant": 30.0, "mean_born_charges_e": {"As": 1.05, "In": 2.87, "Te": -0.52}}, "run_times": ["r²SCAN+rVV10 relaxation, perturbation theory with a field and Allen–Feldman sums in our DFT code (100 atoms): 3,782 s on 16 vCPUs (AMD EPYC)."]}